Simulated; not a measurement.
{"formula": "VO2", "space_group": "P-1", "property": "dielectric response", "method": {"name": "r²SCAN+U (U = 1 eV on V) finite displacements for the vibrations and the Born charges, by forces and Berry phases, and HSE06 perturbation theory for the electronic permittivity, at 0 K, in its magnetic order", "program": "dft", "known_error": "In our tests of this method on magnetic insulators in which HSE06 gave a value, most of them with a U, the electronic permittivity was typically 5% from the measured one (12 crystals, whose mean errors reached 10%), and the static one typically 7% (15, many measured at room temperature, whose mean errors reached 21%)."}, "notes": ["Perturbation theory here doesn't take r²SCAN with spin, so the electronic permittivity is HSE06's, on the same structure.", "The indices and the reflectance, at normal incidence, hold well below the gap and above the vibrations, and the polarisability is by Clausius and Mossotti's relation. A single permittivity is a mean over directions, and the single index and the reflectance follow from the mean electronic permittivity. The principal indices are listed lowest first, and the birefringence is their spread.", "Tensors have x along a and y in the plane of a and b, and a Born tensor is that of the atom at its site's listed position, with a row for each direction of the field. An element's sites are numbered in the structure's order.", "The listed frequencies are harmonic, at Γ and transverse, with each degenerate set given once. Stability away from Γ wasn't calculated.", "The remaining notes are on the crystal's structure and ground state.", "r²SCAN+U can choose the wrong magnetic order, or give one to a crystal that really has none.", "A U can give moments to a compound with one d electron that really has none, as it does the metal SrVO₃, and VO₂, whose ions really pair."], "caution": "Some of these results are doubtful; see the notes after them.", "values": {"static_permittivity": 30.6, "electronic_permittivity": 5.68, "ionic_permittivity": 24.9, "refractive_index": 2.38, "principal_refractive_indices": [2.253, 2.296, 2.588], "birefringence": 0.335, "reflectance_below_the_gap": 0.167, "electronic_polarisability_Å3_per_formula_unit": 4.87, "static_permittivity_tensor": [[27.2, 2.1, -2.6], [2.1, 28.4, 16.3], [-2.6, 16.3, 36.3]], "electronic_permittivity_tensor": [[5.35, -0.21, -0.3], [-0.21, 5.83, 0.75], [-0.3, 0.75, 5.87]], "born_charges_e": [{"site": "V1", "mean": 6.32, "tensor": [[8.59, -0.98, -1.42], [1.42, 4.28, 1.08], [0.01, 0.63, 6.09]]}, {"site": "V2", "mean": 5.04, "tensor": [[3.62, -0.17, -0.12], [0.18, 6.11, 1.34], [-0.49, 0.89, 5.39]]}, {"site": "V3", "mean": 4.39, "tensor": [[3.71, -0.03, 0.16], [-0.82, 4.43, 0.35], [-0.21, 0.84, 5.02]]}, {"site": "O1", "mean": -2.6, "tensor": [[-1.52, 0.14, -0.19], [-0.43, -3.09, -2.43], [-0.62, -2.12, -3.19]]}, {"site": "O2", "mean": -2.48, "tensor": [[-2.68, 0.07, 0.9], [0.05, -2.51, 1.16], [1.17, 1.09, -2.24]]}, {"site": "O3", "mean": -2.51, "tensor": [[-1.69, 0.1, -0.5], [-0.17, -3.1, -2.05], [-0.56, -1.88, -2.73]]}, {"site": "O4", "mean": -2.26, "tensor": [[-1.78, 0.11, 0.54], [0.24, -2.72, 1.22], [1.05, 1.06, -2.27]]}, {"site": "O5", "mean": -2.75, "tensor": [[-3.96, 0.27, -0.07], [0.25, -1.26, -0.14], [-0.34, -0.2, -3.03]]}], "infrared_active_frequencies_cm-1": [125, 149, 181, 214, 235, 280, 294, 325, 336, 363, 389, 397, 432, 476, 521, 539, 552, 604, 657, 697, 781], "permittivity_that_each_adds": [0.95, 10.3, 0.18, 0.81, 4.05, 0.38, 0.73, 0.75, 0.51, 0.22, 0.43, 0.12, 1.85, 0.18, 0.58, 1.12, 0.6, 0.42, 0.03, 0.59, 0.08], "other_optical_frequencies_cm-1": [112, 174, 210, 228, 263, 278, 295, 310, 318, 387, 407, 440, 481, 501, 538, 564, 587, 619, 646, 761, 855], "highest_polar_longitudinal_frequency_cm-1": 936}, "measured": ["Measured on VO2 (P21/c): electronic permittivity 12 (295 K, infrared micro-transmission).", "Measured on VO2 (P21/c): electronic permittivity 9.7.", "Measured on VO2 (low-temperature phase, P21/c): highest zone-centre phonon 710 cm⁻¹ (infrared-active, E perpendicular to a_m, infrared spectroscopy).", "Measured on VO2 (P21/c): refractive index 2.59.", "Measured on VO2 (P21/c): refractive index 2.76 (at 3400 nm).", "Measured on VO2 (monoclinic, P21/c): static permittivity 30 (low-temperature insulating phase, approximate)."], "structure": {"cell": {"a": 5.208, "b": 5.362, "c": 7.161, "alpha": 81.48, "beta": 69.97, "gamma": 63.04}, "sites": [["V", "1a", 0, 0, 0], ["V", "2i", 0.2098, 0.5049, 0.6192], ["V", "2i", 0.4094, 0.0164, 0.2268], ["O", "2i", 0.0603, 0.7401, 0.8109], ["O", "2i", 0.1911, 0.1804, 0.777], ["O", "2i", 0.2229, 0.2995, 0.3925], ["O", "2i", 0.3792, 0.7168, 0.4096], ["O", "2i", 0.3921, 0.8261, 0.0184]], "relaxed_in": "r²SCAN+U (U = 1 eV on V)", "starting_structure": "a calculated one from the Alexandria database"}, "ground_state": {"method": "r²SCAN+U", "program": "dft", "energy_above_hull_meV_per_atom": 51, "magnetic_order": "ferromagnetic"}, "notes_on_the_results": {"notes": ["Of the 24.9 that the ions add to the mean permittivity, 10.3 comes from the vibration at 149 cm⁻¹ (kinetic energy 64% V and 36% O) and 4.05 from that at 235 cm⁻¹ (73% O and 27% V). The lowest vibration that adds 0.1 or more is at 125 cm⁻¹ (85% V and 15% O), and adds 0.95. The polar vibrations' mean frequency, weighted by what each adds and taken over inverse squares, is 192 cm⁻¹.", "The lowest optical vibration's kinetic energy is 88% O and 12% V, and the highest one's 86% O and 14% V.", "Where the gap without exact exchange is narrow or closed, as it is here, HSE06's electronic permittivity can be far off.", "The structure's symmetry forbids piezoelectricity.", "For comparison, the crystal was relaxed again and calculated wholly in PBEsol, with a U of 2.4 eV on V. Its volume there is 0.6% smaller. Its gap on the k-mesh is then 0.61 eV. That gives a mean electronic permittivity of 8.65 and a static one of 32.3, with the lowest vibration at 110 cm⁻¹. That relaxation, and any run in PBEsol with phonons or Berry phases, count in this record's times, but not in its values.", "The remaining notes are on the crystal's structure and ground state.", "The crystal lies 51 meV per atom above another structure of this formula, one from our own calculations in space group P2_1/c.", "Another structure of this formula, a measured one (COD 3000344) in space group P2_1/c, lies 42 meV per atom below the crystal."]}, "run_times": {"this_property": ["r²SCAN+U finite-difference Γ-point phonons with their ground state (15 atoms, 245 k-points, spin-polarised): 43 min on 16 vCPUs (Intel Xeon).", "r²SCAN+U single point with Berry-phase polarisation, 46 runs (15 atoms, 294 k-points, spin-polarised): 29 s to 2.3 min each on 16 vCPUs, summing to 64 min.", "HSE06 single point (15 atoms, 60 k-points, spin-polarised): 4.4 min on 16 vCPUs (AMD EPYC).", "HSE06 DFPT permittivity and Born charges with their ground state (15 atoms, 60 k-points, further k-points of its own for the field's response, spin-polarised): 5.7 min on 32 vCPUs (AMD EPYC).", "PBEsol+U single point, 4 runs (15 atoms, spin-polarised): from 8 s (32 k-points, light settings) to 16 s (60 k-points) on 4 vCPUs (AMD EPYC), summing to 47 s.", "PBEsol+U single point, 2 runs (15 atoms, spin-polarised): 17 s (256 k-points) and 20 s (245 k-points) on 16 vCPUs (AMD EPYC).", "PBEsol+U search for the lowest filling of the orbitals, 2 runs (15 atoms, 18 k-points, spin-polarised, light settings): 8 to 41 s each on 4 vCPUs (AMD EPYC).", "PBEsol+U relaxation (15 atoms, 120 k-points, spin-polarised, 8 steps): 24 s on 16 vCPUs (AMD EPYC).", "PBEsol+U single point with band energies, 3 runs (15 atoms, 245 k-points, spin-polarised): from 23 s (bands at 37 k-points) to 28 s (bands at 437 k-points) on 16 vCPUs (AMD EPYC), summing to 75 s.", "PBEsol+U DFPT Γ-point phonons, permittivity and Born charges with their ground state (15 atoms, 245 k-points, further k-points of its own for the field's response, spin-polarised): 7.4 min on 16 vCPUs (Intel Xeon).", "Together these used 35 vCPU-hours."]}}